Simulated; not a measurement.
{"formula": "ZrO2", "space_group": "P4_2/nmc", "property": "point defect", "of": {"defect": "V on Zr's site"}, "method": {"name": "DD-RSH-CAM supercell at one k-point, with the atoms relaxed from where r²SCAN left them after a search in PBEsol, and corrected for its size, with r²SCAN's changes of energy in a larger supercell of 144 atoms", "program": "VASP 6.6.1, with our DFT code for the band gap and the permittivities, and pydefect 0.10.1 for the correction", "known_error": "Only four levels of V to Ni in semiconductors were checked, which were 0.5 eV from measured ones on average and up to 1.2; those tests had no larger supercell and no relaxation in the hybrid. This method failed a later check on 3d metals on a host atom's site, though it would have passed without the cases in Ge. It missed 4 of 13 measured levels, and we allowed at most a fifth. With each missed one put at a band edge, it was off by 27% of the gap on average, and a guess of mid-gap by 28%. That leaves out 32 more, which it hadn't settled or hadn't been run for. Of the 8 in hosts other than Ge it missed 1, and was off by 19%, against that guess's 23%."}, "notes": ["Charges from +1 to −3 were calculated, in a supercell of 60 atoms whose images lie 9.6 Å apart. There, at one mean-value k-point, away from Γ, VASP relaxed 28 defect structures with PBEsol, and then, with r²SCAN, the best at each charge that the defect held. A relaxation stops, often at its first step in the second functional, once it is predicted to gain under 4 meV more in the first or 8 meV in the second, and that gain is counted. One that runs out of steps may have up to 50 meV left. The size correction (after Kumagai and Oba) uses a static permittivity of 18 to 75 by axis.", "Where V has a partly filled d or f shell, its levels are less sure, since its starting structures and spins come from semilocal functionals, and a hybrid too can misplace such a shell.", "Only the nearest neighbours are listed, so longer bonds may be left out.", "The remaining notes are on the crystal's structure and ground state.", "The gap in r²SCAN is typically 20 to 30% too narrow, by our tests."], "caution": "Some of these results are doubtful; see the notes after them.", "values": {"host_band_gap_eV": 6.66, "stable_charges": [1, 0, -1, -2, -3], "transition_levels": [{"charges": "+1/0", "above_valence_band_eV": 2.26, "below_conduction_band_eV": 4.4}, {"charges": "0/-1", "above_valence_band_eV": 2.98, "below_conduction_band_eV": 3.68}, {"charges": "-1/-2", "above_valence_band_eV": 5.27, "below_conduction_band_eV": 1.38}, {"charges": "-2/-3", "above_valence_band_eV": 6.35, "below_conduction_band_eV": 0.31}], "capture_of_a_carrier": {"charge_before": 0, "captures": "electron", "zero_phonon_line_eV": 3.68, "relaxation_energy_eV": 1.53, "mean_phonon_energy_meV": 76, "huang_rhys_factor": 20.0, "classical_barrier_to_nonradiative_capture_eV": 0.76, "emission_peak_if_radiative_eV": 2.16, "emission_width_at_300_K_eV": 0.85}}, "structure": {"origin_choice": 2, "cell": {"a": 3.601, "c": 5.228}, "sites": [["Zr", "2a", 0.75, 0.25, 0.75], ["O", "4d", 0.25, 0.25, 0.0532]], "relaxed_in": "r²SCAN", "starting_structure": "a calculated one from the Materials Project"}, "ground_state": {"method": "r²SCAN", "program": "our DFT code", "energy_above_hull_meV_per_atom": 27, "magnetic_order": "none"}, "notes_on_the_results": {"notes": ["VASP then relaxed the perfect cell and six of the defect's structures in DD-RSH-CAM, on the same lattice. The perfect cell's atoms moved by up to 0.02 Å, which gained 0.04 eV, and the defect's structures were given the same moves beforehand. The valence-band top is the perfect cell's highest level, moved by r²SCAN's step from its k-point to the true top. The gap of 6.66 eV is DD-RSH-CAM's by our DFT code on r²SCAN's structure, plus the 0.04 eV by which relaxing widened it at the cell's k-point. DD-RSH-CAM's share of exact exchange falls from 100% at short range to 20% at long range, which is the inverse of the crystal's electronic permittivity, and is half way between at 0.3 Å. Where a band edge is made of d levels whose shell isn't full, DD-RSH-CAM's gap can be far too wide: by 1 to 3 eV in the monoxides from MnO to NiO (Liu et al., 2020, J. Phys.: Condens. Matter 32, 015502). In our tests it is 0.7 eV too wide in TiO₂, whose shell is empty, and in LiCoO₂, whose cobalt has no moment, it is 6.5 eV where HSE06 gives 4.2.", "With r²SCAN, VASP also relaxed the states that are stable or nearly so in a larger supercell, of 144 atoms whose images lie 12.7 Å apart, and corrected them likewise. That changed their energies by +0.22 eV at +1, +0.08 eV at 0, +0.03 eV at −1, +0.15 eV at −2 and +0.09 eV at −3. DD-RSH-CAM wasn't run in that cell, and its energies at those charges are given the same changes. A still larger cell might move a level by up to as much again, either way.", "As the Fermi level rises through the gap, the defect's charge goes from +1 to 0, then −1, then −2, then −3. (+1/0) lies 2.26 eV above the valence-band top and 4.40 eV below the conduction-band bottom. (0/−1) lies 2.98 eV above the valence-band top and 3.68 eV below the conduction-band bottom. (−1/−2) lies 5.27 eV above the valence-band top and 1.38 eV below the conduction-band bottom. (−2/−3) lies 6.35 eV above the valence-band top and 0.31 eV below the conduction-band bottom.", "Counting from the valence-band top, the study from r²SCAN's energies, in HSE06's gap of 5.7 eV, has (+1/0) at 2.86 eV; (0/−1) at 3.08 eV; (−1/−2) at 5.01 eV. That puts (+1/0) 2.85 eV, (0/−1) 2.63 eV and (−1/−2) 0.70 eV below HSE06's conduction-band bottom.", "At a charge of +1, it has 4 O at 1.73 Å, where Zr had 8 O at 2.06 to 2.41 Å (of which 4 O are now 2.73 Å away). At a charge of 0, with one unpaired electron and 94% of the atoms' spin on one V, it has 6 O at 1.83 to 2.61 Å, where Zr had 8 O at 2.06 to 2.41 Å (of which 2 O are now 2.68 Å away). At a charge of −1, with two unpaired electrons and 98% of the atoms' spin on one V, it has 8 O at 1.99 to 2.57 Å, where Zr had 8 O at 2.06 to 2.41 Å. At a charge of −2, with three unpaired electrons and 97% of the atoms' spin on one V, it has 6 O at 2.12 to 2.24 Å, where Zr had 8 O at 2.06 to 2.41 Å (of which 2 O are now 2.83 Å away), and lies 0.3 Å off the site. At a charge of −3, with two unpaired electrons and 80% of the atoms' spin on one V, it has 6 O at 2.11 to 2.33 Å, where Zr had 8 O at 2.06 to 2.41 Å (of which 2 O are now 2.80 Å away), and lies 0.3 Å off the site.", "The defect's own relaxation in DD-RSH-CAM gained 0.06 eV at +1, 0.02 eV at 0, 0.02 eV at −1, 0.08 eV at −2 and 0.09 eV at −3.", "At a charge of 0 the defect can capture an electron from the conduction-band bottom, which frees 3.68 eV. The atoms then move, by 2.6 amu^½ Å in mass-weighted distance, and give 1.53 eV to phonons, so the emission peaks at 2.16 eV. Of that relaxation, 0.43 eV is the correction for the cell's size, mostly for the ions' polarisation beyond it. The motion and its forces are only those within the cell. By the forces that set off that motion, the phonons' mean energy is 76 meV, and so the Huang–Rhys factor is 20. That makes the band 0.80 eV wide at half its height in the cold, and 0.85 eV at 300 K. The two states' parabolas cross 0.76 eV up, which is the classical barrier to capture without light. Any error in DD-RSH-CAM's gap passes into these energies. Stiff modes rule the phonons' mean energy, so the Huang–Rhys factor is a lower bound. This isn't the light of a transition within V's own d or f shells, which wasn't calculated. This hybrid's light wasn't checked against measurement.", "The functionals r²SCAN, HSE06 and DD-RSH-CAM agree that this defect can turn positive (a donor level) or negative (an acceptor level), but not on its charges: in r²SCAN it is stable at a charge of +1, 0, −1 and −2; in HSE06 and DD-RSH-CAM at +1, 0, −1, −2 and −3. A level counts here however deep it is, and needn't dope the crystal. Further charges may be stable in r²SCAN. Of the levels that can be compared, (+1/0) differs most: r²SCAN, HSE06 and DD-RSH-CAM put it 50%, 42% and 34% of the way up their gaps, and differ by 16% of the gap. These results aren't independent: each hybrid starts from r²SCAN's structures and spins and tries no other charge, and r²SCAN takes HSE06's band edges.", "Across a series of dopants on Zr's site in this crystal, r²SCAN, HSE06 and DD-RSH-CAM mostly agree on the trend of the levels that all three give as values. Among 11 dopants, 37 pairs of those levels have the same charges and lie at least 5% of the gap apart in some functional, and all three put 35 of these pairs in the same order. That leaves out any level that one of them doesn't settle, on which they may agree less. On whether a dopant can turn positive, negative, both or neither anywhere in the gap, they agree for 9 of the 9 whose stable charges all three give.", "The remaining notes are on the crystal's structure and ground state.", "The crystal lies 27 meV per atom above another structure of this formula, a measured one (COD 2300296) in space group P2_1/c."]}, "run_times": {"this_property": ["Our DFT code, r²SCAN DFPT permittivity and Born charges with their ground state (6 atoms, 150 k-points, further k-points of its own for the field's response): 7 s on 4 vCPUs (AMD EPYC).", "Our DFT code, RPA@r²SCAN dielectric matrix at one q-point with its ground state (6 atoms, 8 k-points, 609 empty bands, 150 eV screening cutoff): 5 s on 4 vCPUs (AMD EPYC).", "Our DFT code, DD-RSH-CAM single point (6 atoms, 72 k-points): 10 s on 16 vCPUs (AMD EPYC).", "Our DFT code, DD-RSH-CAM's screened stand-in single point with band energies (6 atoms, 72 k-points, bands at 4 k-points): 15 s on 16 vCPUs (AMD EPYC).", "Our DFT code, r²SCAN single point (6 atoms, 150 k-points): 6 s on 4 vCPUs (Intel Xeon).", "Our DFT code, HSE06 single point with band energies (6 atoms, 72 k-points, bands at 4 k-points): 11 s on 16 vCPUs (AMD EPYC).", "Our DFT code, r²SCAN single point with band energies (6 atoms, 256 k-points, bands at 4 k-points): 9 s on 4 vCPUs (Intel Xeon).", "Our DFT code, r²SCAN DFPT Γ-point phonons, permittivity and Born charges with their ground state (6 atoms, 150 k-points, further k-points of its own for the field's response): 19 s on 4 vCPUs (AMD EPYC).", "pydefect, finite-size charge corrections, 40 runs: 2 to 3 s each on 4 vCPUs, summing to 86 s.", "Its runs, timed or not, include those on the perfect crystal, and the semilocal search for the defect's structures."]}}